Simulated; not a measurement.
{"formula": "GaSiO3", "space_group": "P-31m", "property": "Seebeck coefficient against doping and temperature", "of": {"carriers": "electrons"}, "method": {"name": "Boltzmann equation at a constant relaxation time, on HSE06's bands with spin–orbit coupling, as our own script fitted them to its levels and r²SCAN's", "program": "The DFT code and BoltzTraP2 26.3.1", "known_error": "In our only tests with gaps over 1 eV in r²SCAN, on three oxides and TiCoSb, whose gaps reach 2.2 eV, it fell short of all 14 measured coefficients, typically by a third."}, "notes": ["BoltzTraP2 interpolated the bands from 124 k-points that symmetry leaves distinct, and misses further points near the edges by about 1 meV.", "Each mass is that of one parabolic band with as many electrons and the same conductivity or Seebeck coefficient.", "The values without an axis are for grains of all orientations side by side.", "While one sign of carrier conducts, the coefficient depends on how the relaxation time changes with energy, and not on its length. The second set of values has scattering in proportion to the density of states, which in doped crystals missed measurements by more, nearly always falling short, and sometimes had the wrong sign.", "Doping only moves the Fermi level in the static crystal's bands, which is crude at 10²¹ per cm³. Phonon drag and polarons are left out, and whether the crystal can be so doped or so heated isn't calculated.", "The remaining notes are on the crystal's structure and ground state.", "The gap in r²SCAN is typically 20 to 30% too narrow, by our tests."], "structure": {"cell": {"a": 4.656, "c": 6.083}, "sites": [["Ga", "2e", 0, 0, 0.3036], ["Si", "2c", "1/3", "2/3", 0], ["O", "6k", 0.3648, 0, 0.16]], "relaxed_in": "r²SCAN", "starting_structure": "a calculated one from the Alexandria database"}, "values": {"net_doping_per_cm3": [1e+18, 1e+19, 1e+20, 1e+21], "seebeck_coefficient_microvolt_per_K": {"300 K": [-379, -191, -59, -54], "600 K": [-478, -284, -130, -96], "900 K": [-568, -374, -208, -127]}, "seebeck_coefficient_with_scattering_by_density_of_states_microvolt_per_K": {"300 K": [-329, -148, -31, 25], "600 K": [-417, -224, -59, 56], "900 K": [-476, -280, -100, 36]}, "seebeck_coefficient_by_axis_microvolt_per_K": {"a": {"300 K": [-380, -191, -59, -56], "600 K": [-479, -285, -132, -98], "900 K": [-570, -376, -212, -128]}, "c": {"300 K": [-379, -191, -59, -50], "600 K": [-476, -283, -128, -92], "900 K": [-565, -370, -204, -126]}}, "conductivity_over_relaxation_time_1e18_per_ohm_m_s": {"300 K": [0.068, 0.67, 6.1, 34], "600 K": [0.063, 0.62, 5.6, 31], "900 K": [0.052, 0.52, 4.6, 28]}, "conductivity_over_relaxation_time_by_axis_1e18_per_ohm_m_s": {"a": {"300 K": [0.058, 0.58, 5.3, 31], "600 K": [0.055, 0.54, 4.9, 28], "900 K": [0.046, 0.45, 4.0, 25]}, "c": {"300 K": [0.086, 0.85, 7.7, 39], "600 K": [0.08, 0.79, 7.0, 37], "900 K": [0.066, 0.65, 5.7, 33]}}, "fermi_level_above_the_conduction_band_bottom_eV": {"300 K": [-0.05, 0.02, 0.18, 0.42], "600 K": [-0.15, -0.03, 0.15, 0.39], "900 K": [-0.3, -0.12, 0.09, 0.35]}, "conductivity_mass_in_electron_masses": {"300 K": [0.42, 0.42, 0.46, 0.84], "600 K": [0.45, 0.45, 0.51, 0.91], "900 K": [0.54, 0.55, 0.62, 1.0]}, "seebeck_mass_in_electron_masses": {"300 K": [0.41, 0.41, 0.43, 1.8], "600 K": [0.44, 0.45, 0.54, 1.7], "900 K": [0.59, 0.61, 0.74, 1.6]}, "highest_power_factor_over_relaxation_time_1e10_W_per_m_K2_s": {"300 K": 9.8, "600 K": 29, "900 K": 45}, "doping_at_that_power_factor_per_cm3": {"300 K": 1e+21, "600 K": 1e+21, "900 K": 1e+21}, "seebeck_coefficient_at_that_power_factor_microvolt_per_K": {"300 K": -54, "600 K": -96, "900 K": -127}, "with_a_coefficient_of_at_least_100_microvolt_per_K": {"highest_power_factor_over_relaxation_time_1e10_W_per_m_K2_s": {"300 K": 2.6, "600 K": 27}, "doping_at_that_power_factor_per_cm3": {"300 K": 2e+19, "600 K": 8e+20}, "seebeck_coefficient_at_that_power_factor_microvolt_per_K": {"300 K": -137, "600 K": -100}}, "gap_of_these_bands_eV": 5.44}, "ground_state": {"method": "r²SCAN", "program": "dft", "energy_above_hull_meV_per_atom": 59, "magnetic_order": "none"}, "notes_on_the_results": {"notes": ["The bands are r²SCAN's, corrected by a fit to HSE06's own levels at 54 k-points. Near the edges the fit misses a point that is left out of it by about 2 meV, on average.", "The bands have a gap of 5.44 eV, against a gap of 4.58 eV in r²SCAN with spin–orbit coupling.", "Within 0.3 eV of their bottom, the conduction bands have minima at A (one valley). Valleys with a barrier of under 15 meV between them count as one.", "The highest power factor is sought among the dopings of 10¹⁷ to 10²¹ per cm³ that give the coefficient the carriers' own sign, and leave the Fermi level within 0.5 eV of the gap. At 300, 600 and 900 K it is still rising at one of those limits. At 300 and 600 K its coefficient is under 100 μV/K in size, so the carriers' own conduction of heat would leave a poor thermoelectric."]}, "run_times": {"this_property": ["r²SCAN+SOC single point with band energies, 3 runs (10 atoms, 81 k-points): from 8 s (bands at 40 k-points) to 11 s (bands at 50 k-points) on 16 vCPUs (AMD EPYC), summing to 29 s.", "r²SCAN+SOC single point with band energies (10 atoms, 81 k-points, bands at 9 k-points): 12 s on 4 vCPUs (AMD EPYC).", "Gaussian-process model of a hybrid's correction to the bands, 3 runs: 1 s each on 4 vCPUs (AMD EPYC), summing to 3 s.", "HSE06+SOC single point with band energies, 2 runs (10 atoms, 48 k-points, light settings): 57 s (bands at 20 k-points) and 75 s (bands at 25 k-points) on 16 vCPUs.", "BoltzTraP2, band interpolation and Boltzmann transport (10 atoms, 4 bands, 124 irreducible k-points): 5 s on 4 vCPUs (AMD EPYC).", "BoltzTraP2, band interpolation and search for valleys (10 atoms, 4 bands, 124 irreducible k-points): 2 s on 4 vCPUs (AMD EPYC).", "Together these used 44 vCPU-minutes."]}}